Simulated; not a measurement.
{"subject": "AlSb with Mg on 3.12% of the Al sites (5.4×10²⁰ cm⁻³)", "series": ["Dopants on 3.12% of the Al sites of AlSb (5.4×10²⁰ cm⁻³)", "Mg on Al in AlSb"], "host": {"name": "AlSb", "space_group": "F-43m", "conventional_vectors_ang": {"a": [6.158, 0.0, 0.0], "b": [0.0, 0.0, 6.158], "c": [0.0, -6.158, 0.0]}, "about": "Its lattice was relaxed beforehand in our DFT code, with r²SCAN+rVV10.", "conduction_edge_at": "0.88 of the way from Γ to X", "valence_edge_at": "Γ"}, "cell": {"about": "One neutral dopant in a periodic cell with the undoped lattice, so the dopants form an ordered array, all of them substitutional, with no pairs, clusters or compensating defects. It doesn't show whether so much can be dissolved, or how much of it would be active in a real sample. In particular, one neutral dopant can't form a negative DX centre by taking another's electron.", "formula": "Al31Sb32Mg", "nearest_dopants_apart_ang": 12.3, "vectors_ang": [[12.316, 0.0, 0.0], [0.0, 12.316, 0.0], [0.0, 0.0, 12.316]]}, "structure": {"method": "r²SCAN in VASP 6.6.1 (our patched build), on a k-mesh of 3×3×3, through Γ, with our own optimiser. PBEsol first relaxed 6 starts with no symmetry in a cell of 64 atoms: the dopant on its site, with its neighbours moved out or in, with a bond broken in either of two ways, and shaken. r²SCAN then relaxed the lowest few there, each with the symmetry that it nearly had, and the best once more with no symmetry and a bond stretched. A form with less symmetry is taken only if it's lower by about 0.03 eV. In r²SCAN, a dopant whose valence differs from the replaced atom's began with a moment, and unless one is given lost it, or was lower without it. A hybrid's own relaxation, which wasn't run, might trap a carrier that this leaves free.", "site": "Al site, beside 4 Sb", "point_group": "-43m", "keeps_the_site's_symmetry": true, "dopant's_move_ang": 0.0, "bonds_ang": ["Sb 2.746", "Sb 2.746", "Sb 2.746", "Sb 2.746"], "the_replaced_atom's_bonds_ang": ["Sb 2.667", "Sb 2.667", "Sb 2.667", "Sb 2.667"], "atoms_near_the_dopant_ang": ["Mg 0.000 0.000 0.000", "Sb 1.586 -1.586 -1.586", "Sb 1.586 1.586 1.586", "Sb -1.586 -1.586 1.586", "Sb -1.586 1.586 -1.586"]}, "lattice_strain": {"method": "r²SCAN in VASP 6.6.1 (our patched build): the doped cell's stress, less the undoped cell's and corrected for the plane waves' cutoff and the forces left on its atoms, over the host's stiffness. This is the strain that would free the cell, to first order, averaged over the dopant's orientations. It includes the free carriers' own effect. The bands below are at the undoped lattice, and the gap's further change is the undoped host's under this strain, in r²SCAN.", "known_error": "Against measured lattices, for 17 dopants in Si, Ge, diamond, GaAs, GaSb and two oxides, the median error in the strain over the dopants' density was 0.25 Å³, or 9%, with every sign right, which passed our check. In those oxides, Nb's in SrTiO₃ was 1% too large, and Sn's in In₂O₃ 37% too small. It has no layered host.", "mean_linear_strain_percent": 0.125, "linear_strain_over_the_dopants'_density_ang3": 2.34, "gap's_further_change_eV": 0.005}, "bands": {"method": "Each method is a self-consistent run in VASP 6.6.1 (our patched build) on the structure above, with a Gaussian smearing of 0.08 eV and no spin–orbit coupling. Our own script unfolds its orbitals by projecting them on the host's Bloch states. A doped cell's band edge is where most of the weight of the host's edge state has gone, so the dopant's own states may lie in the gap beyond it. Where the dopant splits degenerate states, an edge or valley is the mean of those that fold onto one k-point of the cell. Changes are from the same cell with no dopant, and an edge's own shift is against the mean potential at the cores of the host's atoms beyond the dopant's neighbours. A share on an atom is that of the weight within all the atoms' spheres. Carriers count as free where over half of their orbital (or 35%, if that gives a whole number of them) lies on the host's few states nearest the edge, or nearly all on its nearest dozen, and the edge itself holds some. Two filled orbitals that share one such state evenly count as one. The plane waves reach 330 eV, with the PAW files Al_GW, Mg_GW and Sb_GW. The undoped host's Fermi surface for that many carriers comes from fine k-meshes of its primitive cell, in the same method, at 0 K, and gives the rigid bands' values. The unfolded band's shift and slope at 4 pairs of k-points then give the values with the dopant, and those with the same carriers in a uniform background in its place. Those points lie away from the array's Bragg planes, on HSE06's surface for the nearest of 0.5, 1, 2 or 3 carriers in the cell. An ordered array also slows an orbital just by mixing in the host's states that it folds nearby, as a random alloy wouldn't. So the slope is divided by that which the same mixture of up to 14 of the nearest would have in the rigid bands. The Fermi level and the edges keep the array's repulsion between those states, except among nearly level ones, whose mean is taken. The optical mass is ne²/ε₀ωp², with ωp unscreened, so a measured plasma edge lies lower by about √ε∞. It has no enhancement by phonons. None of these functionals has the carriers' dynamical screening, which narrows a real doped crystal's gap, and only the hybrid has part of their exchange. The array folds host states near the valence edge onto each other, and the dopant's self-consistent potential mixes them. The scattering potential is the root-mean-square matrix element between those that first become nearly level, about 0.21 eV from the edge and 0.51 Å⁻¹ apart, times the cell's volume. Where a second band is nearly level at the same wavevector, the mean includes the element with it too, which may be zero by symmetry. In the Born approximation the rate of scattering between them goes as its square. It isn't a mobility, and says nothing of scattering between other states. It's left out where the dopant mixes them strongly with further levels.", "known_error": "The masses missed our check against measured plasma energies: for 10 pairs of host and dopant, HSE06's median error was 32%, and the meta-GGAs' 19 to 34%. In HSE06, Mo in In₂O₃ got no mass, and counts as a miss. P in Ge was within 1%, Sn in In₂O₃ about 10% too light, C in GaAs 45% too heavy, and Nb in SrTiO₃ 65% too light. Two labs' masses for Al in ZnO themselves differ by a factor of 1.8. The rise of the absorption edge, or of the Fermi level over the valence edge, missed our check: for 10 donors in oxides and GaN, HSE06's was always above the measured one, by a median of 0.24 eV, or 82%, and the meta-GGAs' by 0.23 to 0.29 eV. It had the right order in 39 of the 41 pairs of one lab's samples that differ by over 0.05 eV. The gap's narrowing by carriers missed our check: for Si in β-Ga₂O₃ and Zn in GaAs, HSE06 gave only about 12% of that inferred from measurements, and the meta-GGAs about 5%. In our tests on F in ZnO and Al in Si, a cutoff of 620 eV with finer grids moved the meta-GGAs' change of gap, Fermi level and mass by at most 1%. For Al in 54 atoms of Si, a finer k-mesh moved HSE06's by 3%, 1% and under 1%. The array's shape matters. For 147 dopants in two shapes of cell, scaled to one concentration, r²SCAN's change of gap differed by a median of 0.012 eV (28% of it), and for one in ten by over 0.04 eV, or more than its own size. Between two shapes of cell, for 120 donors and acceptors in r²SCAN, the dopant's effect on the Fermi level differed by a median of 0.006 eV (2% of its depth), and for one in ten by over 0.04 eV (9%). Its effect on the mass differed by under 4% of the mass for nine in ten.", "HSE06, a screened hybrid": {"k_mesh": "2×2×2, shifted off Γ", "spin": "It was run without spin.", "outcome": "Each dopant gives 1 free hole to the host's valence band, or 5.4×10²⁰ cm⁻³.", "undoped_gap_eV": 1.739, "gap_change_eV": -0.04, "conduction_edge": {"shift_eV": 0.042, "weight_kept_percent": 98, "on_the_dopant_percent": 0.3}, "valence_edge": {"shift_eV": 0.082, "weight_kept_percent": 96, "on_the_dopant_percent": 0.4}, "next_valleys": [{"band": "conduction", "at": "L", "from_the_edge_when_undoped_eV": 0.191, "change_eV": 0.019}, {"band": "conduction", "at": "Γ", "from_the_edge_when_undoped_eV": 0.527, "change_eV": 0.052}], "free_holes": {"with_the_dopant": {"fermi_level_below_the_valence_edge_eV": 0.166, "fermi_level_below_the_conduction_edge_eV": 1.865, "optical_mass_in_electron_masses": 0.416, "unscreened_plasma_energy_eV": 1.33}, "undoped_in_a_uniform_background": {"gap_change_eV": 0.001, "fermi_level_below_the_valence_edge_eV": 0.18, "optical_mass_in_electron_masses": 0.403, "unscreened_plasma_energy_eV": 1.35}, "undoped_with_rigid_bands": {"fermi_level_below_the_valence_edge_eV": 0.177, "optical_mass_in_electron_masses": 0.405, "unscreened_plasma_energy_eV": 1.35, "states_at_the_fermi_level_per_eV_cm3": 4.6e+21}}, "band_at_the_fermi_surface": {"slope_over_the_undoped_band's": 0.97, "at_each_pair_of_k_points": [0.98, 0.98, 0.97, 0.97], "with_only_the_seven_nearest_put_down_to_the_array": 0.95, "with_the_array's_own_slowing": 0.92, "weight_kept_percent": 91, "on_the_dopant_percent": 0.6, "mostly_in_its_shell": "p", "on_the_replaced_atom_when_undoped_percent": 0.4}, "scattering_potential_for_holes_eV_ang3": 66.0}, "r²SCAN, a meta-GGA": {"k_mesh": "6×6×6, shifted off Γ", "spin": "It was run without spin.", "outcome": "Each dopant gives 1 free hole to the host's valence band, or 5.4×10²⁰ cm⁻³.", "undoped_gap_eV": 1.469, "gap_change_eV": -0.021, "conduction_edge": {"shift_eV": 0.044, "weight_kept_percent": 98, "on_the_dopant_percent": 0.3}, "valence_edge": {"shift_eV": 0.065, "weight_kept_percent": 96, "on_the_dopant_percent": 0.4}, "next_valleys": [{"band": "conduction", "at": "L", "from_the_edge_when_undoped_eV": 0.229, "change_eV": 0.001}, {"band": "conduction", "at": "Γ", "from_the_edge_when_undoped_eV": 0.626, "change_eV": 0.031}], "free_holes": {"with_the_dopant": {"fermi_level_below_the_valence_edge_eV": 0.16, "fermi_level_below_the_conduction_edge_eV": 1.609, "optical_mass_in_electron_masses": 0.425, "unscreened_plasma_energy_eV": 1.32}, "undoped_in_a_uniform_background": {"gap_change_eV": 0.017, "fermi_level_below_the_valence_edge_eV": 0.174, "optical_mass_in_electron_masses": 0.41, "unscreened_plasma_energy_eV": 1.34}, "undoped_with_rigid_bands": {"fermi_level_below_the_valence_edge_eV": 0.174, "optical_mass_in_electron_masses": 0.409, "unscreened_plasma_energy_eV": 1.34, "states_at_the_fermi_level_per_eV_cm3": 4.7e+21}, "rigid_bands'_change_with_spin_orbit_coupling": {"fermi_level's_depth_eV": 0.132, "optical_mass_percent": 24}}, "band_at_the_fermi_surface": {"slope_over_the_undoped_band's": 0.96, "at_each_pair_of_k_points": [0.97, 0.97, 0.96, 0.96], "with_only_the_seven_nearest_put_down_to_the_array": 0.94, "with_the_array's_own_slowing": 0.91, "weight_kept_percent": 91, "on_the_dopant_percent": 0.6, "mostly_in_its_shell": "p", "on_the_replaced_atom_when_undoped_percent": 0.4}, "scattering_potential_for_holes_eV_ang3": 63.0}, "TASK, a meta-GGA made for band gaps": {"k_mesh": "6×6×6, shifted off Γ", "spin": "It was run without spin.", "outcome": "Each dopant gives 1 free hole to the host's valence band, or 5.4×10²⁰ cm⁻³.", "undoped_gap_eV": 2.083, "gap_change_eV": -0.022, "conduction_edge": {"shift_eV": 0.046, "weight_kept_percent": 98, "on_the_dopant_percent": 0.2}, "valence_edge": {"shift_eV": 0.068, "weight_kept_percent": 96, "on_the_dopant_percent": 0.4}, "next_valleys": [{"band": "conduction", "at": "L", "from_the_edge_when_undoped_eV": 0.373, "change_eV": 0.008}, {"band": "conduction", "at": "Γ", "from_the_edge_when_undoped_eV": 0.956, "change_eV": -0.003}], "free_holes": {"with_the_dopant": {"fermi_level_below_the_valence_edge_eV": 0.166, "fermi_level_below_the_conduction_edge_eV": 2.227, "optical_mass_in_electron_masses": 0.419, "unscreened_plasma_energy_eV": 1.33}, "undoped_in_a_uniform_background": {"gap_change_eV": 0.019, "fermi_level_below_the_valence_edge_eV": 0.181, "optical_mass_in_electron_masses": 0.402, "unscreened_plasma_energy_eV": 1.35}, "undoped_with_rigid_bands": {"fermi_level_below_the_valence_edge_eV": 0.181, "optical_mass_in_electron_masses": 0.401, "unscreened_plasma_energy_eV": 1.36, "states_at_the_fermi_level_per_eV_cm3": 4.5e+21}}, "band_at_the_fermi_surface": {"slope_over_the_undoped_band's": 0.96, "at_each_pair_of_k_points": [0.96, 0.96, 0.95, 0.95], "with_only_the_seven_nearest_put_down_to_the_array": 0.93, "with_the_array's_own_slowing": 0.91, "weight_kept_percent": 91, "on_the_dopant_percent": 0.5, "mostly_in_its_shell": "p", "on_the_replaced_atom_when_undoped_percent": 0.4}, "scattering_potential_for_holes_eV_ang3": 67.0}, "LAK, a meta-GGA made for gaps and bonding": {"k_mesh": "6×6×6, shifted off Γ", "spin": "It was run without spin.", "outcome": "Each dopant gives 1 free hole to the host's valence band, or 5.4×10²⁰ cm⁻³.", "undoped_gap_eV": 1.645, "gap_change_eV": -0.027, "conduction_edge": {"shift_eV": 0.045, "weight_kept_percent": 98, "on_the_dopant_percent": 0.3}, "valence_edge": {"shift_eV": 0.071, "weight_kept_percent": 96, "on_the_dopant_percent": 0.5}, "next_valleys": [{"band": "conduction", "at": "L", "from_the_edge_when_undoped_eV": 0.216, "change_eV": 0.006}, {"band": "conduction", "at": "Γ", "from_the_edge_when_undoped_eV": 0.706, "change_eV": 0.018}], "free_holes": {"with_the_dopant": {"fermi_level_below_the_valence_edge_eV": 0.165, "fermi_level_below_the_conduction_edge_eV": 1.783, "optical_mass_in_electron_masses": 0.429, "unscreened_plasma_energy_eV": 1.31}, "undoped_in_a_uniform_background": {"gap_change_eV": 0.014, "fermi_level_below_the_valence_edge_eV": 0.18, "optical_mass_in_electron_masses": 0.414, "unscreened_plasma_energy_eV": 1.34}, "undoped_with_rigid_bands": {"fermi_level_below_the_valence_edge_eV": 0.18, "optical_mass_in_electron_masses": 0.412, "unscreened_plasma_energy_eV": 1.34, "states_at_the_fermi_level_per_eV_cm3": 4.5e+21}}, "band_at_the_fermi_surface": {"slope_over_the_undoped_band's": 0.96, "at_each_pair_of_k_points": [0.97, 0.96, 0.96, 0.96], "with_only_the_seven_nearest_put_down_to_the_array": 0.93, "with_the_array's_own_slowing": 0.9, "weight_kept_percent": 90, "on_the_dopant_percent": 0.7, "mostly_in_its_shell": "p", "on_the_replaced_atom_when_undoped_percent": 0.5}, "scattering_potential_for_holes_eV_ang3": 69.0}, "agreement": "The methods agree on the number of free carriers. At the undoped lattice the gap narrows in HSE06, r²SCAN, TASK and LAK. Against the rigid bands', the optical mass changes by no more than 8% in HSE06, r²SCAN, TASK and LAK."}, "run_times": ["PBEsol relaxation of a doped cell in VASP, 6 runs (64 atoms): 219 to 484 s each on 8 vCPUs (AMD EPYC, Intel Xeon).", "r²SCAN relaxation of a doped cell in VASP (64 atoms): 525 s on 16 vCPUs (Intel Xeon).", "r²SCAN relaxation of a doped cell in VASP (64 atoms): 1,039 s on 32 vCPUs (Intel Xeon).", "r²SCAN bands of the doped cell in VASP (64 atoms): 326 s on 32 vCPUs (AMD EPYC).", "r²SCAN stress of the doped cell in VASP (64 atoms): 1,141 s on 16 vCPUs (Intel Xeon).", "r²SCAN stress of the undoped cell in VASP (64 atoms): 576 s on 16 vCPUs (AMD EPYC).", "r²SCAN bands of the undoped cell in VASP (64 atoms): 570 s on 32 vCPUs (Intel Xeon).", "r²SCAN bands of the undoped cell with carriers in a uniform background in VASP (64 atoms): 551 s on 32 vCPUs (AMD EPYC).", "TASK bands of the doped cell in VASP (64 atoms): 353 s on 32 vCPUs (Intel Xeon).", "TASK bands of the undoped cell in VASP (64 atoms): 343 s on 32 vCPUs (AMD EPYC).", "TASK bands of the undoped cell with carriers in a uniform background in VASP (64 atoms): 749 s on 32 vCPUs (AMD EPYC).", "LAK bands of the doped cell in VASP (64 atoms): 399 s on 32 vCPUs (Intel Xeon).", "LAK bands of the undoped cell in VASP (64 atoms): 735 s on 32 vCPUs (AMD EPYC).", "LAK bands of the undoped cell with carriers in a uniform background in VASP (64 atoms): 680 s on 32 vCPUs (Intel Xeon).", "HSE06 bands of the doped cell in VASP (64 atoms): 1,502 s on 32 vCPUs (Intel Xeon).", "HSE06 bands of the undoped cell in VASP (64 atoms): 1,796 s on 32 vCPUs (AMD EPYC).", "HSE06 bands of the undoped cell with carriers in a uniform background in VASP (64 atoms): 1,569 s on 32 vCPUs (Intel Xeon)."]}